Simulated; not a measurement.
{"formula": "LiNO3", "space_group": "R-3c", "property": "relaxed structure and ground state", "method": {"name": "optB88-vdW", "program": "VASP 6.6.1", "in_general": "The crystal is relaxed with density functional theory in VASP, a plane-wave PAW code, using optB88-vdW, a nonlocal van der Waals functional, with spin. DFT starts from a learned potential's guess (PET-MAD or PET-OMat) where that lies near the starting structure, and from the starting structure too where the guess goes far. A few collinear magnetic orders are tried wherever a moment survives, and the relaxation keeps the starting symmetry unless such an order lowers it. All this is at 0 K, for perfectly ordered crystals, without zero-point energy, spin–orbit coupling or a Hubbard U. VASP gives the energies, forces and stresses, and our own optimiser moves the atoms and the cell, with the stress corrected for the finite cutoff."}, "values": {"volume_Å3_per_atom": 9.54, "density_g_per_cm3": 2.4, "formation_energy_eV_per_atom": -1.116, "band_gap_eV": 3.06, "least_direct_gap_eV": 3.4, "magnetic_order": "none"}, "structure": {"cell": {"a": 4.698, "c": 14.97}, "sites": [["Li", "6b", 0, 0, 0], ["N", "6a", 0, 0, 0.25], ["O", "18e", 0.2691, 0, 0.25]], "relaxed_in": "optB88-vdW", "starting_structure": "a calculated one from the Materials Project", "before_relaxation": {"space_group": "R-3c", "cell": {"a": 4.655, "c": 14.836}, "sites": [["Li", "6b", 0, 0, 0], ["N", "6a", 0, 0, 0.25], ["O", "18e", 0.2702, 0, 0.25]]}}, "notes_on_the_results": {"notes": ["Relaxed LiNO₃: space group R-3c, 10 atoms in the primitive cell, 9.54 Å³ per atom, 2.40 g/cm³", "Neighbours: Li has 6 O at 2.14 Å [LiO₆ octahedron]. N has 3 O at 1.26 Å. O has 1 N at 1.26 Å and 2 Li at 2.14 Å. The shortest Li–Li distance is 3.69 Å.", "Formation energy: −1.116 eV per atom, from bcc Li (space group Im-3m), N₂ molecules and O₂ molecules.", "Magnetism: no moments survive from a start with parallel spins.", "Band gap (optB88-vdW): 3.06 eV, indirect, from a point near k = (0.24, 0.38, 1) to a point near k = (0, 0, 0.69). The least direct gap is 3.40 eV, at the zone-boundary point k = (0, 0.5, 1). Here k is in the reciprocal axes of the conventional cell."]}, "run_times": {"this_calculation": ["VASP, optB88-vdW single point, 2 runs (10 atoms): 26 s (4×4×4 k-mesh, spin-polarised, light settings) and 36 s (200 k-points) on 16 vCPUs (AMD EPYC).", "The learned potential PET-OMat, finite-difference Hessian to precondition DFT's relaxation (10 atoms): 8 s on 4 vCPUs (AMD EPYC).", "VASP, optB88-vdW relaxation (10 atoms, 4×4×4 k-mesh, 3 steps): 53 s on 16 vCPUs (AMD EPYC).", "VASP, optB88-vdW single point with band energies (10 atoms, 108 k-points, bands at 172 k-points): 58 s on 16 vCPUs (AMD EPYC).", "Together these used 47 vCPU-minutes."]}}